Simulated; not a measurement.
{"title": "On bare anatase TiO₂(101), one Ti atom takes 2 tfac", "sort": "removal by an acid", "process": "A model of a step in thermal atomic layer etching. Materials and reagents are varied systematically, so this pair needn't be a known or workable etch.", "surface": "bare anatase TiO₂(101). The reacting atom is one of the top Ti atoms, chosen for its low coordination. It starts with 5 O as neighbours.", "notation": "Each energy is that of its equation's right side less the left, so it's negative where energy is released. What isn't in square brackets is a gas. tfac is trifluoroacetylacetonate.", "series": [{"series": "On oxides, a metal atom takes 2 tfac", "what_changes": "the surface", "here": "bare anatase TiO₂(101)"}, {"series": "On bare anatase TiO₂(101), one Ti atom takes 2 of an anionic ligand", "what_changes": "the ligand", "here": "tfac"}, {"series": "On bare anatase TiO₂(101), one Ti atom takes one tfac after another", "what_changes": "their number", "here": 2}], "method": {"slab": "The slab was cut from the bulk crystal, with 4 corrugated layers, of which the lowest is held. Its back is bare and relaxed. For this record DFT relaxed all but the 48 held atoms of the slab's 192 (Ti₆₄O₁₂₈), in a periodic cell of 12.73 by 12.73 Å at 107° (1.55 nm²) that is 32.5 Å high.", "dft": "Plane-wave PAW DFT in our DFT code, with a cutoff of 570 eV (around which the plane waves fade out), the Γ point alone, Gaussian smearing of 0.02 eV and a dipole correction. Each gas is one molecule in a box, at the same cutoff. Structures were converged on r²SCAN+rVV10's own forces, to 0.03 eV/Å unless a doubt says otherwise, by our optimiser, in which a learned potential only chooses the next point. Each energy is then a single point with a search for lower electronic states, magnetic ones included. The values in HSE06-D3(BJ), rev-vdW-DF2, RPBE and ωB97M-V are such single points on r²SCAN+rVV10's structures, and not those methods' own minima or saddles. RPBE has no dispersion term, so can put a state that dispersion binds, as it does a large adsorbed molecule, far too high.", "search": "Each changed surface was searched with the potential PET-MAD-S 1.6, learned from r²SCAN without spin, with D3(BJ) added, in 432 relaxations from random starts, short hot dynamics, ligands placed anew, hops of anions and hops of protons. Only forms in which every ligand is whole and bonded to the reacting atom, and no other metal atom has moved by over 1.6 Å, were counted. Those counts include a deeper search, from new starts and with more moves of anions, for the surface with 1 tfac on its Ti atom and 1 H on its O atoms and the surface with 2 tfac on its Ti atom and 2 H on its O atoms. More starts were then made from these states' forms and their relatives' (with other ligands, or more or fewer, on this slab or a like one), and most were first relaxed and ranked with a second learned potential. Such a start led DFT to the given form of [the surface with 2 tfac on its Ti atom and 2 H on its O atoms]. This record's counts and times leave out that ranking, and the starts that weren't kept. Molecules' shapes and spins were searched with the learned potential OrbMol-v2. DFT relaxed the lowest one or few of each, and its own lowest is given. A lower form may exist."}, "known_errors": ["This sort missed our check against whether acetylacetone etches oxide powders continuously, a little or not at all, which tests only an order. Over 9 cases, the energy of an atom's whole removal from one flat face in r²SCAN+rVV10 put 7 of 20 like pairs (35%) in the measured order, where the mark was 75% and chance gives 50%. So these energies alone don't tell which oxides an acid etches. No other acid was tested. Split afterwards, 4 of 6 pairs of one valence were right, but only 3 of the other 14. The likely reason is that these energies lack the entropy of the gas that is used up, and so favour a metal that takes more ligands.", "A search with twice the effort and another seed led DFT to a form of one of the changed surfaces over 0.1 eV lower in 11 of 46 repeated cases (by up to 1.33 eV). Those repeats were made without any deeper search. On halides, slabs with 1.5 to 2.1 times the atoms changed 12 cases' energies by 0.076 eV on average (2.1% of their mean size), and by at most 0.22. VASP, on the same structures and where it found the same total moments, changed 26 cases' energies by 0.035 eV on average (1.3% of their mean size), and by at most 0.18. A finer k-mesh changed 24 cases' energies by 0.007 eV on average (0.2% of their mean size), and by at most 0.08.", "With two or more ligands on the atom, one search alone can miss a far lower form. ", "Molecules and crystals passed our check of the changes between like cases, against measured or tabulated enthalpies, which include the vibrations that these energies lack. r²SCAN+rVV10's mean errors, with their shares of the enthalpies' mean size, were 0.17 eV (5%) for 19 sublimations of halides, 0.10 eV (9%) for 13 gaseous dimers and adducts, 0.31 eV (33%) for 9 gas reactions that each exchange two to four F for Cl (half of it from InF₃ alone) and 0.33 eV (35%) for 4 reactions that form gaseous acetylacetonates. In the first two groups its values mostly lie above the enthalpies. On r²SCAN+rVV10's structures the four shares were 4, 8, 50 and 52% in HSE06-D3(BJ); 11, 10, 39 and 46% in rev-vdW-DF2; 43, 42, 41 and 53% in RPBE; 4, 5, 35 and 24% in ωB97M-V.", "Energies are electronic ones, extrapolated to no smearing, with no zero-point, thermal or entropy terms and no spin–orbit coupling. They hold for this slab and coverage, and the slab's size wasn't varied for this case.", "These are differences between minima. No barrier was calculated, nor any decomposition of the ligands, and each gas is the one written molecule, though some would condense or form larger ones."], "doubts": ["Some of these results are doubtful; see the notes after them."], "values": [{"quantity": "energy to take up the last ligand from its acid", "definition": "[the surface with 1 tfac on its Ti atom and 1 H on its O atoms] + Htfac → [the surface with 2 tfac on its Ti atom and 2 H on its O atoms]", "eV": {"r²SCAN+rVV10": -1.37, "HSE06-D3(BJ)": -1.37, "rev-vdW-DF2": -1.06, "ωB97M-V": -1.37}}], "notes": ["With 1 tfac, 1 of the surface's own O has changed site. That state's energy includes this, on which the methods can differ much.", "In the search for the surface with 2 tfac on its Ti atom and 2 H on its O atoms, the learned potential met a form 0.18 eV below the given one, in which a ligand was no longer bonded to the reacting atom, and which DFT didn't calculate. That form was passed over, so the state may be metastable.", "With 2 tfac, 1 of the surface's own O has changed site. That state's energy includes this, on which the methods can differ much."], "states": {"about": "All of these are r²SCAN+rVV10's, unless a key names another method. An atom's number is its place in the cell, and a bonded neighbour is any atom within about 1.3 times the sum of the covalent radii. A slab's gap and edges are those of the whole thin slab at its k-points, surface states and underside included, so they aren't the material's own. The dipole is the whole cell's, and is positive where its positive end is on top. Numbers differ from state to state. Positions are those of the reacting atom, its ligands and their bonded neighbours, or of the atoms around a vacancy, with the vacuum along +z.", "each": [{"state": "the starting surface", "formula": "Ti₆₄O₁₂₈", "bonded_neighbours_Å": {"Ti181": "O149 1.77, O189 1.82, O173 1.97, O175 1.97, O164 2.03"}, "bonds_that_tie_it_to_the_surface_Å": {"Ti181": [1.77, 1.82, 1.97, 1.97, 2.03]}, "bader_charges_e": {"Ti181": 2.29}, "gap_eV": {"r²SCAN+rVV10": 2.84, "HSE06-D3(BJ)": 3.98}, "band_edges_from_the_vacuum_eV": {"r²SCAN+rVV10": {"highest_filled": -7.83, "lowest_empty": -4.99}, "HSE06-D3(BJ)": {"highest_filled": -8.55, "lowest_empty": -4.58}}, "dipole_e_Å": 0.01, "positions_Å": "O149 4.03 8.75 16.42; O164 6.37 7.03 17.39; O173 4.08 6.37 18.14; O175 6.32 9.41 18.14; Ti181 4.79 8.19 17.92; O189 3.51 9.14 18.80"}, {"state": "the surface with 1 tfac on its Ti atom and 1 H on its O atoms", "formula": "Ti₆₄C₅H₅O₁₃₀F₃", "other_starts_relaxed_by_dft_lie_higher_by_eV": [0.03, 0.03, 0.12, 0.35], "bonded_neighbours_Å": {"Ti181": "O164 1.86, O149 1.87, O175 1.91, O173 1.95, O203 2.02, O194 2.20", "H193": "O189 0.97"}, "bonds_that_tie_it_to_the_surface_Å": {"Ti181": [1.86, 1.87, 1.91, 1.95]}, "ligands'_bonds_to_metal_atoms_Å": ["tfac: O194–Ti157 2.24, O194–Ti181 2.20, O203–Ti181 2.02"], "rise_from_its_starting_place_Å": 0.07, "bader_charges_e": {"Ti181": 2.35, "O194": -1.26, "O203": -1.2, "sum over the ligands": -0.67}, "gap_eV": {"r²SCAN+rVV10": 2.69, "HSE06-D3(BJ)": 3.64}, "dipole_e_Å": 0.62}, {"state": "the surface with 2 tfac on its Ti atom and 2 H on its O atoms", "formula": "Ti₆₄C₁₀H₁₀O₁₃₂F₆", "other_starts_relaxed_by_dft_lie_higher_by_eV": [0.32, 0.85, 1.0, 1.02, 1.04], "bonded_neighbours_Å": {"Ti181": "O164 1.85, O149 1.88, O175 1.89, O173 2.00, O195 2.04, O218 2.25", "H193": "O189 0.97", "H194": "O189 0.97"}, "bonds_that_tie_it_to_the_surface_Å": {"Ti181": [1.85, 1.88, 1.89, 2.0]}, "ligands'_bonds_to_metal_atoms_Å": ["tfac: O195–Ti181 2.04, O204–Ti183 1.98", "tfac: O209–Ti184 2.05, O218–Ti157 2.22, O218–Ti181 2.25"], "rise_from_its_starting_place_Å": 0.15, "bader_charges_e": {"Ti181": 2.36, "O195": -1.24, "O204": -1.24, "O209": -1.22, "O218": -1.27, "sum over the ligands": -1.35}, "gap_eV": {"r²SCAN+rVV10": 2.26, "HSE06-D3(BJ)": 3.11}, "band_edges_from_the_vacuum_eV": {"r²SCAN+rVV10": {"highest_filled": -6.64, "lowest_empty": -4.38}, "HSE06-D3(BJ)": {"highest_filled": -7.1, "lowest_empty": -3.99}}, "dipole_e_Å": 0.52, "positions_Å": "O149 3.86 8.81 16.65; Ti157 2.40 9.99 17.22; O164 6.25 7.11 17.34; O173 4.01 6.39 18.16; O175 6.19 9.53 17.79; Ti181 4.92 8.17 18.07; Ti183 6.96 11.30 18.15; Ti184 1.74 12.85 18.11; O189 3.43 4.36 19.97; H193 4.34 4.68 20.08; H194 3.54 3.39 19.88; O195 5.66 8.06 19.97; C196 6.48 7.91 20.92; C197 6.41 6.55 21.66; F198 5.30 5.87 21.35; F199 6.42 6.72 22.99; F200 7.47 5.79 21.34; C201 7.46 8.75 21.42; C202 7.89 10.00 20.93; C203 9.04 10.69 21.60; O204 7.38 10.58 19.94; H205 7.99 8.37 22.28; H206 8.77 11.73 21.78; H207 9.87 10.70 20.89; H208 9.35 10.21 22.52; O209 2.35 12.14 19.93; C210 1.81 11.40 20.78; C211 0.85 12.13 21.76; F212 1.13 13.43 21.83; F213 -0.42 12.00 21.34; F214 0.91 11.63 23.01; C215 1.93 10.03 20.97; C216 2.70 9.09 20.26; C217 2.83 7.76 20.93; O218 3.27 9.28 19.13; H219 1.45 9.64 21.85; H220 3.34 7.87 21.89; H221 1.83 7.36 21.14; H222 3.36 7.05 20.32"}, {"state": "Htfac", "formula": "C₅H₅O₂F₃", "bonded_neighbours_Å": {"H1": "O11 1.02"}, "bader_charges_e": {"H1": 0.65, "O11": -1.19}}]}, "notes_on_the_results": {"doubts": ["In the surface with 2 tfac on its Ti atom and 2 H on its O atoms the ligands come within 2.8 Å of their periodic images, so its energy is that of a crowded layer."]}, "run_times": ["r²SCAN+rVV10 relaxation in our DFT code, with the learned potential PET-MAD choosing the steps, 12 runs (192 to 222 atoms): 134 to 787 s each on 16 vCPUs (AMD EPYC, AMD EPYC 9755, Intel Xeon).", "r²SCAN+rVV10 single point in our DFT code, with a search for lower electronic states, 12 runs (192 to 222 atoms): 208 to 1,749 s each on 16 vCPUs (AMD EPYC, AMD EPYC 9755, Intel Xeon, Intel Xeon 6975P-C).", "search for low forms with the learned potential PET-MAD and D3(BJ), 6 runs (195 to 222 atoms): 3,417 to 7,698 s each on 16 vCPUs (AMD EPYC, Intel Xeon).", "search for low forms with the learned potential PET-MAD and D3(BJ) (192 atoms): 4,160 s on 32 vCPUs (AMD EPYC).", "rev-vdW-DF2 single point in our DFT code, with a search for lower electronic states, 3 runs (192 to 222 atoms): 99 to 215 s each on 16 vCPUs (AMD EPYC, AMD EPYC 9755).", "RPBE single point in our DFT code, with a search for lower electronic states, 3 runs (192 to 222 atoms): 86 to 207 s each on 16 vCPUs (AMD EPYC, AMD EPYC 9755, Intel Xeon).", "HSE06-D3(BJ) single point in our DFT code, with a search for lower electronic states (192 atoms): 30 s on one H200.", "ωB97M-V single point in our DFT code, with a search for lower electronic states (192 atoms): 55 s on one H200.", "HSE06-D3(BJ) single point in our DFT code, with a search for lower electronic states, 2 runs (207 to 222 atoms): 32 s each on one H100.", "ωB97M-V single point in our DFT code, with a search for lower electronic states, 2 runs (207 to 222 atoms): 83 to 88 s each on one H100.", "search for a molecule's low forms with the learned potential OrbMol-v2 (15 atoms): 101 s on 8 vCPUs (AMD EPYC).", "r²SCAN+rVV10 relaxation of a molecule in our DFT code, with the learned potential OrbMol-v2 choosing the steps (15 atoms): 47 s on 16 vCPUs (AMD EPYC).", "r²SCAN+rVV10 single point of a molecule in our DFT code, with a search for lower electronic states (15 atoms): 43 s on 16 vCPUs (AMD EPYC).", "rev-vdW-DF2 single point of a molecule in our DFT code, with a search for lower electronic states (15 atoms): 20 s on 16 vCPUs (AMD EPYC).", "RPBE single point of a molecule in our DFT code, with a search for lower electronic states (15 atoms): 10 s on 16 vCPUs (AMD EPYC).", "HSE06-D3(BJ) single point of a molecule in our DFT code, with a search for lower electronic states (15 atoms): 19 s on one H200.", "ωB97M-V single point of a molecule in our DFT code, with a search for lower electronic states (15 atoms): 22 s on one H200."]}